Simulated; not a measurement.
{"formula": "LaCuF5", "space_group": "C2/c", "property": "band gap", "method": {"name": "HSE06, without phonons or spin–orbit coupling", "program": "dft", "known_error": "In our tests on 44 magnetic insulators of 3d metals, HSE06 missed the measured gap, mostly an edge of absorption, by 0.7 eV on average, and was usually too wide."}, "notes": ["HSE06's band edges were sought on its k-mesh, at points where the ground state's bands lie at or near their edges, and where its own levels pointed to a narrower gap. So a place that symmetry doesn't fix is usually taken from those bands, and is only rough.", "Excitations within a partly filled d shell can absorb light far below this gap.", "Coordinates of k are in the reciprocal axes of the conventional cell.", "The remaining notes are on the crystal's structure and ground state.", "r²SCAN can choose the wrong magnetic order, or give one to a crystal that really has none."], "values": {"band_gap_eV": 4.85, "gap_type": "indirect, but nearly direct", "valence_top_at": "zone-boundary point k = (0.5, 0.5, 0)", "conduction_bottom_at": "near k = (0.64, 0, −0.34)", "least_direct_gap_eV": 4.87, "least_direct_gap_at": "zone-boundary point k = (0.5, 0.5, 0)", "sizes_of_the_largest_moments_within_atomic_spheres_μB": {"Cu": 0.82}}, "structure": {"cell": {"a": 9.134, "b": 7.031, "c": 7.74, "beta": 114.53}, "sites": [["La", "4e", 0, 0.4384, 0.25], ["Cu", "4a", 0, 0, 0], ["F", "4e", 0, 0.0898, 0.25], ["F", "8f", 0.0185, 0.3141, 0.9684], ["F", "8f", 0.2219, 0.0335, 0.6158]], "relaxed_in": "r²SCAN", "starting_structure": "a calculated one from the Alexandria database"}, "ground_state": {"method": "r²SCAN", "program": "dft", "energy_above_hull_meV_per_atom": 106, "band_gap_eV": 1.48, "magnetic_order": "antiferromagnetic"}, "run_times": {"this_property": ["HSE06 single point with band energies (14 atoms, 45 k-points, bands at 6 k-points, spin-polarised): 50 s on 16 vCPUs (AMD EPYC)."]}}